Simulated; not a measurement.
{"formula": "AlTi4N3", "space_group": "P6_3/mmc", "property": "the elastic constants, and the bulk, shear and Young's moduli", "method": {"name": "small strains, starting from the crystal as relaxed in vdW-DF2", "program": "VASP 6.6.1", "run_in": "vdW-DF2", "as_run": ["VASP strained the relaxed crystal, in vdW-DF2."], "in_general": "The cell is strained slightly along each independent direction, its atoms are relaxed, and the elastic constants are read from the stresses, in the ground state's own method and magnetic order. The moduli are Hill's means for a dense polycrystal at 0 K. They say how a perfect crystal gives at first, and nothing of when it yields or breaks. Our DFT code, VASP or ABINIT gives the forces and stresses, and our own scripts fit the constants to them. Outside our DFT code they also relax the atoms, and they correct VASP's stress for its cutoff."}, "notes": ["VASP strained the relaxed crystal, in vdW-DF2."], "values": {"bulk_modulus_in_GPa": 177, "shear_modulus_in_GPa": 134, "Young's_modulus_in_GPa": 321}, "structure": {"cell": {"a": 3.047, "c": 23.745}, "sites": [["Al", "2c", "1/3", "2/3", 0.25], ["Ti", "4e", 0, 0, 0.1554], ["Ti", "4f", "1/3", "2/3", 0.0541], ["N", "2a", 0, 0, 0], ["N", "4f", "1/3", "2/3", 0.606]], "relaxed_in": "vdW-DF2", "starting_structure": "a measured one from the Crystallography Open Database"}, "notes_on_the_results": {"notes": ["Elastic constants in GPa (atoms relaxed under strains of about 2%, x along a and y in the plane of a and b): C₁₁ = 359, C₁₂ = 89.7, C₁₃ = 91.9, C₃₃ = 332, C₄₄ = 139.", "A polycrystal, by Hill's mean: bulk modulus 177 GPa, shear modulus 134 GPa, Young's modulus 321 GPa, Poisson's ratio 0.20."]}, "run_times": {"this_calculation": ["The learned potential PET-OMat, finite-difference Hessian to precondition DFT's relaxation, 4 runs (16 atoms): 9 to 13 s each on 4 vCPUs (Intel Xeon), summing to 40 s.", "VASP, vdW-DF2 relaxation in a fixed cell for the elastic constants, 4 runs (16 atoms, 1,083 k-points): from 9.3 min to 34 min (both of those: 4 steps) on 32 vCPUs, summing to 82 min.", "Together these used 44 vCPU-hours."]}}